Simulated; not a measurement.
{"formula": "Ba3CoScO6", "space_group": "R-3c", "property": "effective masses", "method": {"name": "r²SCAN+U without spin–orbit coupling or phonons, as the bare bands' conductivity masses, averaged over each edge's carriers at 300 K", "program": "The DFT code and BoltzTraP2 26.3.1"}, "notes": ["A carrier's mass is the harmonic mean over directions.", "The distance to the next band is the least at one k-point, among the states within 0.1 eV of the edge.", "Coordinates of k are in the reciprocal axes of the conventional cell.", "The remaining notes are on the crystal's structure and ground state.", "In a compound of low-spin Fe, Co or Ni without moments, the gap in r²SCAN+U can be too wide as well as too narrow."], "caution": "Some of these results are doubtful; see the notes after them.", "values": {"electron_mass_mₑ": 5.7, "electron_masses_by_direction_mₑ": {"in the ab plane": 7.7, "along c": 3.8}, "electron_density_of_states_mass_mₑ": 14, "effective_density_of_conduction_states_at_300_K_per_cm3": 1.3e+21, "conduction_bottom_at": "near k = (0.5, 0, 0.2)", "distance_to_the_next_conduction_band_eV": 0.0, "hole_mass_mₑ": 7.6, "hole_masses_by_direction_mₑ": {"in the ab plane": 11, "along c": 4.6}, "hole_density_of_states_mass_mₑ": 7.3, "effective_density_of_valence_states_at_300_K_per_cm3": 5e+20, "valence_top_at": "Γ", "distance_to_the_next_valence_band_eV": 0.0}, "structure": {"cell": {"a": 10.174, "c": 10.949}, "sites": [["Ba", "18e", 0.3665, 0, 0.25], ["Co", "6b", 0, 0, 0], ["Sc", "6a", 0, 0, 0.25], ["O", "36f", 0.0173, 0.159, 0.3858]], "relaxed_in": "r²SCAN+U (U = 2.3 eV on Co)", "starting_structure": "a guess, made by putting other elements into another crystal's structure, and relaxing or resizing it with learned potentials"}, "ground_state": {"method": "r²SCAN+U", "program": "dft", "energy_above_hull_meV_per_atom": 0, "magnetic_order": "none"}, "notes_on_the_results": {"on_the_method": {"known_error": "We have no test on bands as narrow as its electrons' and holes', whose masses depend strongly on the functional and the U, and whose real carriers often hop as small polarons."}}, "run_times": {"this_property": ["r²SCAN+U single point with band energies, 6 runs (22 atoms, 128 k-points): from 11 s (bands at 20 k-points) to 33 s (bands at 320 k-points) on 16 vCPUs (AMD EPYC), summing to 2.3 min.", "r²SCAN+U single point with band energies (22 atoms, 128 k-points, bands at 1 k-point): 18 s on 4 vCPUs (AMD EPYC).", "BoltzTraP2, band interpolation and Boltzmann transport (22 atoms, 12 bands, 423 irreducible k-points): 16 s on 4 vCPUs (AMD EPYC).", "Together these used 39 vCPU-minutes."]}}